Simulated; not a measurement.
{"formula": "Ca2N", "space_group": "Fd-3m", "property": "optical response and colour of a metal", "method": {"name": "r²SCAN", "program": "dft", "known_error": "In our tests on 21 metals, its reflectance near 633 nm missed the measured one by 4 percentage points in the median, but by 19 to 28 in copper, TiN and AuAl₂, and in an earlier test by 38 in VN."}, "notes": ["The spectrum is that of independent particles, without local fields or spin–orbit coupling. The free electrons' damping isn't calculated, but taken as 0.1 eV. The transitions between bands are smeared by 0.1 eV, and their lifetimes, which would smooth peaks and dips, are left out.", "A reflectance is a flat surface's at normal incidence, and the colour is that of its mirror reflection in daylight. They and ε are means over polarisations. The film is free-standing and has that mean ε, and the sunlight is AM1.5G. The sphere is far smaller than the wavelength, and a value for a range is a mean over photon energy. The dip is the lowest clear local minimum from 390 to 750 nm, and its place is only rough."], "caution": "Some of these results are doubtful; see the notes after them.", "values": {"unscreened_plasma_energy_of_free_electrons_eV": null, "lowest_plasmon_eV": null, "interband_onset_eV": null, "reflectance_percent": {"450 nm": 19, "550 nm": 22, "633 nm": 14, "650 nm": 12}, "permittivity_at_633_nm": {"ε1": 4.6, "ε2": 0.74}, "dip_in_reflectance": {"wavelength_nm": 420, "reflectance_percent": 16}, "interband_ε2": {"0.5 eV": 11, "0.75 eV": 18, "1 eV": 28, "1.25 eV": 4.7, "1.5 eV": 0.55, "2 eV": 0.93, "3 eV": 2.8, "5 eV": 2.9}, "colour_CIELAB": {"L*": 53, "a*": -14, "b*": 1, "C*": 14}, "sunlight_absorbed_by_an_opaque_piece_percent": 65, "daylight_through_a_10_nm_film_percent": 69, "absorption_of_a_small_sphere_in_water_um2_per_um3": {"400 to 700 nm": 12, "700 to 1350 nm": 18}, "mean_interband_ε2_from_800_to_2500_nm": 13}, "structure": {"origin_choice": 2, "cell": {"a": 10.34}, "sites": [["Ca", "32e", 0.2348, 0.2348, 0.2348], ["N", "16c", 0, 0, 0]], "relaxed_in": "r²SCAN", "starting_structure": "a guess, made by putting other elements into another crystal's structure, and relaxing or resizing it with learned potentials"}, "ground_state": {"method": "r²SCAN", "program": "dft", "energy_above_hull_meV_per_atom": 17, "magnetic_order": "none"}, "notes_on_the_results": {"notes": ["In this method it is a semimetal, whose few free carriers depend on how the Fermi level is smeared. Their plasma energy comes out about 0.4 eV, which is too rough to count as a value, and the plasmon gets none either.", "Up to 8 eV, the mean ε₂ of the transitions between bands has local peaks of 29 at 0.9 eV, 5.8 at 2.6 eV, 5.8 at 3.4 eV and 3.8 at 7.0 eV. It is already over 1 at 0.3 eV, the lowest energy that is looked at, so no onset is given. But it falls under 1 higher up. Counting only energies below 5 eV, it stays there longest from 1.42 eV, and that stretch ends at 2.01 eV.", "Between 0.5 and 5 eV, a small sphere of it in water absorbs with its most prominent peak at 1.40 eV, where its cross-section for each volume is 126 μm² per μm³ and ε is −3.4 + 1.2i. The sphere's plasmon needs ε₁ near −3.5 and a small ε₂.", "The remaining notes are on the crystal's structure and ground state.", "The crystal lies 17 meV per atom above another structure of this formula, a measured one (COD 2200084) in space group R-3m.", "The ground state's bands, in r²SCAN, touch or overlap only slightly, and that functional can close a real gap."]}, "run_times": {"this_property": ["r²SCAN single point with independent-particle optics (12 atoms, 6×6×6 k-mesh, 168 bands, k·p interpolation between the k-points): 69 s on 4 vCPUs (Intel Xeon)."]}}